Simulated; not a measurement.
{"guest": "H", "face": "RhAl(110)", "about": "H in place of Al, from the face inwards. That bears on whether it gathers at the face of a growing film of RhAl, or is buried in it. The face was cut from the crystal with a = 2.99 Å, with Al and Rh outermost.", "method": "Plane-wave PAW DFT in VASP 6.6.1, with its usual datasets at 450 eV. rev-vdW-DF2 made the structures, from the proposals of the learned potential PET-MAD. RPBE, BEEF-vdW and r²SCAN+rVV10 are single points on those, with all lengths scaled to each one's own lattice. The face is an ideal one, in a small cell with no other defect, and energies are electronic unless they say otherwise. The slab is Al36Rh36, 10.7 Å thick with its lowest 24 atoms held, in a cell of 0.76 nm² by 24.1 Å. Its k-mesh is 3×3 for structures and 4×4 shifted for energies, which are extrapolated from a Gaussian smearing of 0.2 eV, and have a dipole correction. The slab's runs have no spin, and each state was tested for a magnet from one start in rev-vdW-DF2. Against rev-vdW-DF2's, lengths are +1.1% in RPBE, +0.7% in BEEF-vdW, -0.5% in r²SCAN+rVV10. The guest is counted from ½ H2, in the gas, and the atom that it replaces from solid Al, which needn't be in equilibrium with this compound.", "search": "One Al atom was replaced in each of 3 of its planes. At each site, PET-MAD relaxed 32 starts up to 1.5 Å off the site, and DFT the lowest one or two that stayed within 2.4 Å of it and left the other atoms on theirs. Any structure in which whole planes of the film had slid was set aside, even if lower, since these values are for the unfaulted film. The guest may be lower between the atoms, on top of the face, or where a neighbour has filled the site, none of which is sought here, and nor is any barrier.", "known_errors": ["Our check against measurements, mostly quoted ones, had only lone atoms in pure metals, with no halogen and only two on a lattice site. It added the interstitials' zero-point energies. For the deepest H's energy against the enthalpy of solution in the bulk, in 14 cases (H), rev-vdW-DF2 was off by a mean 0.11 eV (24% of their mean size), and by 21% in the changes between them, which met our mark. The first figure is 42% in RPBE, 52% in BEEF-vdW and 23% in r²SCAN+rVV10. For the face's state against the deepest, beside the enthalpy of segregation, in 15 cases (C, S, Si and H), rev-vdW-DF2 was off by a mean 0.29 eV (23% of their mean size), and by 56% in the changes between them, which missed our mark. The first figure is 25% in RPBE, 25% in BEEF-vdW and 30% in r²SCAN+rVV10. Those on a lattice site were off by 0.70 eV (50%) and 0.75 eV (79%), against measurements that we had marked beforehand as weak.", "In random samples, the differences between a case's states and tops moved by a mean 0.01 eV (1% of their mean size) and at most 0.10 eV, in 174 cases, with two more k-points each way in rev-vdW-DF2. Lone atoms' formation energies then moved by a mean 0.01 eV (1% of their mean size) and at most 0.14 eV, in 171 cases. The Bader charges' grid wasn't tested.", "Our DFT code, a second code with its own datasets, differed on the energies between states and tops by a mean 0.02 eV (1% of their mean size) and at most 0.14 eV, in 122 cases, and in r²SCAN+rVV10 by a mean 0.02 eV (1% of their mean size) and at most 0.15 eV, in 122 cases. It didn't repeat the formation energies.", "On lattice sites, a larger slab moved those differences in rev-vdW-DF2 by a mean 0.11 eV (13% of their mean size) and at most 0.53 eV, in 18 cases, and the formation energies by a mean 0.09 eV (5% of their mean size) and at most 0.59 eV, in 20 cases.", "Between the atoms, a larger slab moved those differences in rev-vdW-DF2 by a mean 0.08 eV (4% of their mean size) and at most 0.37 eV, in 9 cases, and the formation energies by a mean 0.05 eV (4% of their mean size) and at most 0.20 eV, in 9 cases.", "With three times the starts, on the same potential, 1 of 119 states and 1 of 15 tops were new or over 0.05 eV lower."], "sites": [{"site_under_the_outermost_atoms_Å": 0.0, "the_guest_lies": "at the side of the vacancy, whose own cost these energies include", "formation_energy_eV": {"rev-vdW-DF2": 2.45, "RPBE": 2.33, "BEEF-vdW": 2.38, "r²SCAN+rVV10": 2.55, "range": "0.22 eV, 9% of their mean size", "signs": "agree"}, "energy_over_that_at_4.3_Å_eV": {"rev-vdW-DF2": -0.39, "RPBE": -0.47, "BEEF-vdW": -0.55, "r²SCAN+rVV10": -0.44, "range": "0.16 eV, 35% of their mean size", "signs": "agree"}, "in_rev-vdW-DF2": {"move_off_the_site_Å": 1.57, "height_over_the_clean_face's_outermost_atoms_Å": 0.52, "nearest_neighbours_Å": {"Rh": [1.77, 1.78]}, "bader_charge_e": -0.16, "largest_move_of_a_film_atom_Å": 0.09, "it_and_its_neighbours_Å": "H 0.00 0.00 0.52; Rh -0.14 -1.63 -0.17; Rh -1.12 1.19 -0.17"}}, {"site_under_the_outermost_atoms_Å": 2.2, "the_guest_lies": "at the side of the vacancy, whose own cost these energies include", "formation_energy_eV": {"rev-vdW-DF2": 2.85, "RPBE": 2.81, "BEEF-vdW": 2.92, "r²SCAN+rVV10": 2.97, "range": "0.16 eV, 6% of their mean size", "signs": "agree"}, "energy_over_that_at_4.3_Å_eV": {"rev-vdW-DF2": 0.01, "RPBE": 0.01, "BEEF-vdW": -0.01, "r²SCAN+rVV10": -0.02, "range": "0.03 eV, of values near zero", "signs": "too near zero to tell"}, "in_rev-vdW-DF2": {"move_off_the_site_Å": 1.0, "height_over_the_clean_face's_outermost_atoms_Å": -1.18, "nearest_neighbours_Å": {"Rh": [1.73, 1.73]}, "bader_charge_e": -0.09, "largest_move_of_a_film_atom_Å": 0.09, "it_and_its_neighbours_Å": "H 0.00 0.00 -1.18; Rh -0.49 1.38 -0.27; Rh 0.48 -1.39 -0.27"}}, {"site_under_the_outermost_atoms_Å": 4.3, "the_guest_lies": "at the side of the vacancy, whose own cost these energies include", "formation_energy_eV": {"rev-vdW-DF2": 2.84, "RPBE": 2.8, "BEEF-vdW": 2.93, "r²SCAN+rVV10": 2.99, "range": "0.19 eV, 7% of their mean size", "signs": "agree"}, "in_rev-vdW-DF2": {"move_off_the_site_Å": 1.06, "height_over_the_clean_face's_outermost_atoms_Å": -3.25, "nearest_neighbours_Å": {"Rh": [1.74, 1.75]}, "bader_charge_e": -0.09, "largest_move_of_a_film_atom_Å": 0.08, "it_and_its_neighbours_Å": "H 0.00 0.00 -3.25; Rh -0.48 1.40 -2.33; Rh 0.51 -1.39 -2.33"}}], "run_times": ["rev-vdW-DF2 single points on a crystal at several volumes in VASP, 2 runs (1 to 2 atoms): 364 to 419 s each on 16 vCPUs (AMD EPYC).", "RPBE single points on a crystal at several volumes in VASP, 2 runs (1 to 2 atoms): 19 to 27 s each on 16 vCPUs (AMD EPYC).", "BEEF-vdW single points on a crystal at several volumes in VASP, 2 runs (1 to 2 atoms): 347 to 402 s each on 16 vCPUs (AMD EPYC).", "r²SCAN+rVV10 single points on a crystal at several volumes in VASP, 2 runs (1 to 2 atoms): 100 to 111 s each on 16 vCPUs (AMD EPYC).", "a search with the learned potential PET-MAD, 4 runs (72 atoms): 47 to 76 s each on 16 vCPUs (AMD EPYC).", "rev-vdW-DF2 relaxation of a slab in VASP, with the learned potential PET-MAD choosing the steps, 8 runs (72 atoms): 937 to 2,077 s each on 16 vCPUs (AMD EPYC, Intel Xeon).", "rev-vdW-DF2 single point on a slab in VASP, with Bader's charges by critic2, 5 runs (72 atoms): 408 to 726 s each on 16 vCPUs (AMD EPYC, Intel Xeon).", "RPBE, BEEF-vdW and r²SCAN+rVV10 single points on a slab in VASP, 4 runs (72 atoms): 2,174 to 5,200 s each on 16 vCPUs (AMD EPYC).", "rev-vdW-DF2 test for spin in VASP, 4 runs (72 atoms): 2,125 to 15,904 s each on 16 vCPUs (AMD EPYC).", "rev-vdW-DF2 relaxation of a molecule, and its single points in four functionals, in VASP (2 atoms): 132 s on 16 vCPUs (AMD EPYC)."]}